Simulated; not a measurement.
{"formula": "Hf4GaC2Bi", "space_group": "P-6m2", "property": "Bader charges", "method": {"name": "r²SCAN, with Bader's analysis of the density", "program": "our DFT code", "known_error": "In our tests on over 100 crystals, our DFT code's and VASP's mean charges of an element differed by 0.01 e in the median, and by about 0.3 e at most, in perchlorates, where our DFT code's match a calculation with all the electrons."}, "notes": ["Sites are numbered by element in the order of the structure's list, and are given only where an element's atoms differ by 0.05 e or more.", "A Bader charge is not an oxidation state: in a salt it's usually smaller, and in an alloy it also counts how the atoms share the space.", "Our own script averages the atoms' charges, and gives any maximum of the density on a bond between two like atoms of a non-metal or metalloid to those atoms.", "Electrons between the atoms, as in an electride, count as an atom's unless the density has a maximum there.", "The values leave out spin–orbit coupling."], "values": {"mean_charges_e": {"Hf": 1.65, "Ga": -1.1, "C": -2.29, "Bi": -0.91}, "charges_of_unlike_sites_e": {"Hf1": 1.62, "Hf2": 1.68}, "mean_basin_volumes_Å3": {"Hf": 13.9, "Ga": 24.4, "C": 14.4, "Bi": 28.4}}, "structure": {"cell": {"a": 3.348, "c": 14.12}, "sites": [["Hf", "2g", 0, 0, 0.3284], ["Hf", "2h", "1/3", "2/3", 0.1565], ["Ga", "1a", 0, 0, 0], ["C", "2i", "2/3", "1/3", 0.2436], ["Bi", "1d", "1/3", "2/3", 0.5]], "relaxed_in": "r²SCAN", "starting_structure": "a calculated one from the Open Quantum Materials Database"}, "ground_state": {"method": "r²SCAN", "program": "our DFT code", "energy_above_hull_meV_per_atom": 55, "magnetic_order": "none"}, "run_times": {"this_property": ["Our DFT code, r²SCAN single point with Bader charges (8 atoms, 900 k-points): 38 s on 4 vCPUs (AMD EPYC)."]}}